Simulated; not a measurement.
{"formula": "Mg2PN3", "space_group": "Cmc2_1", "property": "point defect", "of": {"defect": "V on Mg's site"}, "method": {"name": "HSE06 supercell at one k-point, with the atoms held where r²SCAN left them after a search in PBEsol, and corrected for its size", "program": "VASP 6.6.1, with our DFT code for the band gap and the permittivities, and pydefect 0.10.1 for the correction", "known_error": "Twelve levels of V to Ni in five semiconductors, none an oxide or halide, lay 0.2 eV too near the valence band on average and up to 0.75."}, "notes": ["Charges from +3 to −3 were calculated, in a supercell of 72 atoms whose images lie 9.7 Å apart. There, at one mean-value k-point, away from Γ, VASP relaxed 37 defect structures with PBEsol, and then, with r²SCAN, the best at each charge that the defect held. A relaxation stops, often at its first step in the second functional, once it is predicted to gain under 4 meV more in the first or 8 meV in the second, and that gain is counted. One that runs out of steps may have up to 50 meV left. The size correction (after Kumagai and Oba) uses a static permittivity of 7.4 to 12.8 by axis.", "Where V has a partly filled d or f shell, its levels are less sure, since its structures and spins are r²SCAN's, and a hybrid too can misplace such a shell.", "Only the nearest neighbours are listed, so longer bonds may be left out.", "The remaining notes are on the crystal's structure and ground state.", "The gap in r²SCAN is typically 20 to 30% too narrow, by our tests."], "caution": "Some of these results are doubtful; see the notes after them.", "values": {"host_band_gap_eV": 5.06, "stable_charges": [2, 1, 0, -1], "transition_levels": [{"charges": "+2/+1", "above_valence_band_eV": 0.55, "below_conduction_band_eV": 4.52}, {"charges": "+1/0", "above_valence_band_eV": 2.36, "below_conduction_band_eV": 2.71}, {"charges": "0/-1", "above_valence_band_eV": 4.11, "below_conduction_band_eV": 0.95}]}, "structure": {"cell": {"a": 9.723, "b": 5.653, "c": 4.708}, "sites": [["Mg", "8b", 0.1633, 0.1662, 0], ["P", "4a", 0, 0.338, 0.478], ["N", "4a", 0, 0.3901, 0.1236], ["N", "8b", 0.1405, 0.1968, 0.5498]], "relaxed_in": "r²SCAN", "starting_structure": "a calculated one from the Materials Project"}, "ground_state": {"method": "r²SCAN", "program": "our DFT code", "energy_above_hull_meV_per_atom": 0, "magnetic_order": "none"}, "notes_on_the_results": {"notes": ["VASP then ran HSE06 on seven of the defect's structures and on the perfect cell, with the atoms held. Those are the states that were stable in r²SCAN or might become so, and the hybrid hasn't tested any other charge. The valence-band top is the perfect cell's highest level, moved by r²SCAN's step from its k-point to the true top, and the gap of 5.1 eV is HSE06's by our DFT code.", "As the Fermi level rises through the gap, the defect's charge goes from +2 to +1, then 0, then −1. (+2/+1) lies 0.55 eV above the valence-band top and 4.52 eV below the conduction-band bottom. (+1/0) lies 2.36 eV above the valence-band top and 2.71 eV below the conduction-band bottom. (0/−1) lies 4.11 eV above the valence-band top and 0.95 eV below the conduction-band bottom.", "Counting from the valence-band top, the study from r²SCAN's energies, in the same gap, has (+3/+2) at 0.04 eV; (+2/+1) at 0.97 eV; (+1/0) at 2.52 eV; (0/−1) at 4.11 eV.", "At a charge of +2, with one unpaired electron and 89% of the atoms' spin on one V, it has 4 N at 1.90 to 2.03 Å, where Mg had 4 N at 2.07 to 2.14 Å. At a charge of +1, with two unpaired electrons and 95% of the atoms' spin on one V, it has 4 N at 2.01 to 2.08 Å, where Mg had 4 N at 2.07 to 2.14 Å. At a charge of 0, with three unpaired electrons and 96% of the atoms' spin on one V, it has 5 N at 2.11 to 2.39 Å, where Mg had 4 N at 2.07 to 2.14 Å. At a charge of −1, with four unpaired electrons and 94% of the atoms' spin on one V, it has 5 N at 2.20 to 2.44 Å, where Mg had 5 N at 2.07 to 2.60 Å.", "At a charge of +3, HSE06 leaves a force of 0.7 eV/Å, net of any in the perfect cell, on an atom of a localised state that misses being stable by 0.50 eV, so that state might gain up to some tenths of an eV by relaxing.", "HSE06 often makes so wide a gap too narrow, by a few tenths of an eV or, in the widest, by over 2 eV, so levels may lie further from one edge or both than is given, and one just inside the true gap may be missed."]}, "run_times": {"this_property": ["Our DFT code, r²SCAN single point (12 atoms, 72 k-points): 4 s on 4 vCPUs (AMD EPYC).", "Our DFT code, HSE06 single point with band energies (12 atoms, 48 k-points, bands at 5 k-points): 20 s on 16 vCPUs (AMD EPYC).", "Our DFT code, r²SCAN single point with band energies (12 atoms, 126 k-points, bands at 4 k-points): 8 s on 4 vCPUs (AMD EPYC).", "Our DFT code, r²SCAN DFPT Γ-point phonons, permittivity and Born charges with their ground state (12 atoms, 72 k-points, further k-points of its own for the field's response): 19 s on 16 vCPUs (Intel Xeon).", "pydefect, finite-size charge corrections, 44 runs: 2 to 3 s each on 4 vCPUs, summing to 93 s.", "Its runs, timed or not, include those on the perfect crystal, and the semilocal search for the defect's structures."]}}